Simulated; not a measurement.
{"formula": "CsRbK4Bi2", "space_group": "P-6m2", "property": "spin–orbit splittings at the band edges", "method": {"name": "r²SCAN with spin–orbit coupling", "program": "dft", "known_error": "In our tests on 11 semiconductors with no atom heavier than tellurium, r²SCAN's split-off energies were typically 5% under the measured ones (in Carrier and Wei, arXiv:cond-mat/0403409), while its gaps are usually too narrow, and its spin splittings have had only one test against measurement (Sakano et al., arXiv:1205.3005)."}, "notes": ["The bands, and so the gap, were made self-consistent with spin–orbit coupling, with no atom moved.", "The remaining notes are on the crystal's structure and ground state.", "Without spin–orbit coupling, the gap in r²SCAN+rVV10 of a compound of Pb, Bi or Po can be far wider than the real one, as it is in PbTe and Bi₂Te₃."], "structure": {"cell": {"a": 6.434, "c": 10.744}, "sites": [["Cs", "1a", 0, 0, 0], ["Rb", "1b", 0, 0, 0.5], ["K", "2h", "1/3", "2/3", 0.3306], ["K", "2i", "2/3", "1/3", 0.1684], ["Bi", "1c", "1/3", "2/3", 0], ["Bi", "1f", "2/3", "1/3", 0.5]], "relaxed_in": "r²SCAN+rVV10", "starting_structure": "a calculated one from the Open Quantum Materials Database"}, "values": {"r²SCAN_gap_without_the_coupling_eV": 0.13, "r²SCAN_gap_with_the_coupling_eV": 0.0}, "ground_state": {"method": "r²SCAN+rVV10", "program": "dft", "energy_above_hull_meV_per_atom": 71, "magnetic_order": "none"}, "notes_on_the_results": {"notes": ["With the coupling any gap is under 0.05 eV in this functional, so there are no band edges to tell of.", "The remaining notes are on the crystal's structure and ground state.", "Spin–orbit coupling takes the ground state's density of states at the Fermi level from 0.00 to 0.27 per eV per atom."]}, "run_times": {"this_property": ["r²SCAN single point, 2 runs (8 atoms): 15 s (144 k-points) and 18 s (48 k-points) on 4 vCPUs (Intel Xeon).", "r²SCAN single point with band energies, 2 runs (8 atoms, 75 k-points): 18 s (bands at 34 k-points) and 52 s (bands at 57 k-points) on 4 vCPUs (Intel Xeon).", "r²SCAN+SOC single point with band energies (8 atoms, 75 k-points, with a search for the band edges over many further k-points): 47 s on 16 vCPUs (Intel Xeon).", "Together these used 19 vCPU-minutes."]}}